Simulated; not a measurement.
{"formula": "NaBNH5", "space_group": "Pbca", "property": "lattice thermal conductivity", "of": {"temperature_K": 600}, "method": {"name": "the phonons' Boltzmann equation with three-phonon, four-phonon and isotope scattering, and wave-like tunnelling between branches, on forces from r²SCAN+rVV10", "program": "The DFT code, phono3py 4.13 and FourPhonon 1.3, with our own scripts for the force constants", "known_error": "In our tests near 300 K, some in PBEsol, crystals that were too anharmonic for this method or had imaginary modes came out at 0.3 to 4 times the measured value."}, "notes": ["Wavevectors q are in the reciprocal axes of the conventional cell.", "The remaining notes are on the crystal's structure and ground state.", "The gap in r²SCAN+rVV10 is typically 20 to 30% too narrow, by our tests."], "caution": "Some of these results are doubtful; see the notes after them.", "values": {"conductivity_W_per_m_K": null}, "structure": {"cell": {"a": 5.531, "b": 7.218, "c": 14.15}, "sites": [["Na", "8c", 0.0791, 0.0403, 0.1679], ["B", "8c", 0.053, 0.5914, 0.8577], ["N", "8c", 0.236, 0.0756, 0.9275], ["H", "8c", 0.006, 0.5648, 0.1701], ["H", "8c", 0.116, 0.6832, 0.788], ["H", "8c", 0.1345, 0.1658, 0.6106], ["H", "8c", 0.1819, 0.2013, 0.9518], ["H", "8c", 0.22, 0.5013, 0.9859]], "relaxed_in": "r²SCAN+rVV10", "starting_structure": "a measured one from the Crystallography Open Database"}, "ground_state": {"method": "r²SCAN+rVV10", "program": "dft", "energy_above_hull_meV_per_atom": 36, "magnetic_order": "none"}, "notes_on_the_results": {"notes": ["The conductivity isn't settled, since at 600 K the calculated widths of its phonons are on average 56.5% of their frequencies, counting none as over 100%, and we trust this perturbation theory only up to 8%. Without four-phonon scattering, whose calculated rates are unsure once they are so high, the mean width would be 9.1%. The fitted force constants give no imaginary phonon.", "Much of the heat would pass by tunnelling between modes, which this method overestimates in a crystal of weakly bound layers, chains or molecules. The solution itself came to 3.11 W/(m K), as a mean over directions. That and the figures below may be far off, and count as no values. In our tests, crystals that were too anharmonic mostly came out at 0.4 to 0.9 times their measured conductivities, but CuI at 4 times. The force constants were fitted to the forces in 36 randomly displaced supercells, with Born charges found by perturbation theory with r²SCAN.", "By direction, the solution came to 1.84 W/(m K) along a, 4.14 along b and 3.36 along c. The lowest isn't settled, since much of it is tunnelling between modes, which this method overestimates across weakly bound layers or chains.", "The heat capacity is 2.98 MJ/(m³ K). In displacements as large as classical thermal motion's, the cubic forces are 25% of the harmonic ones. The strongest bonds set that figure, which says little of a loosely held atom. Over all the modes, most of which carry little heat, the phonons' widths are on average 56.5% of their frequencies, and would be 9.1% without four-phonon scattering. Four-phonon collisions make 53% of the scattering of those that carry the heat.", "Half of the heat is carried by phonons below 41 cm⁻¹, and nine tenths below 91, in a spectrum that reaches 3540 and whose widest gap runs from 2314 to 3468. Half is carried by free paths of over 1.7 nm, in modes that hold 0.55% of the heat capacity. Half is carried by phonons that are faster than 2.3 km/s, and half by those that live longer than 0.76 ps. These medians follow whichever modes still carry the heat, so more scattering can raise them.", "By frequency, in steps of 20 cm⁻¹ from zero, the shares of the heat are 7, 38, 23, 18, 7, 2, 1 and 2%, with 4% above 160. By branch, counted from the lowest at each wavevector, the first 6 carry 25, 28, 4, 3, 6 and 2%, and the other 186 together 33%.", "These are the 8 modes with the largest shares of the heat on this mesh of 75 wavevectors, each with its number of equivalent wavevectors, its frequency, speed and lifetime, and their joint share: branch 2 at q = (0, 1/5, 0), ×2, 22 cm⁻¹, 2.3 km/s, 4.7 ps, 7.0%; branch 1 at q = (0, 1/5, 0), ×2, 17 cm⁻¹, 1.7 km/s, 7.3 ps, 5.7%; branch 2 at q = (1/5, 1/5, 1/3), ×8, 45 cm⁻¹, 2.6 km/s, 0.77 ps, 4.8%; branch 2 at q = (1/5, 1/5, 0), ×4, 41 cm⁻¹, 3.0 km/s, 0.85 ps, 4.4%; branch 1 at q = (0, 1/5, 1/3), ×4, 27 cm⁻¹, 2.2 km/s, 1.8 ps, 4.3%; branch 2 at q = (0, 1/5, 1/3), ×4, 32 cm⁻¹, 2.5 km/s, 1.4 ps, 4.1%; branch 5 at q = (0, 0, 1/3), ×2, 38 cm⁻¹, 3.6 km/s, 1.4 ps, 4.0%; branch 7 at q = (1/5, 0, 1/3), ×4, 65 cm⁻¹, 3.6 km/s, 0.46 ps, 3.5%. The modes nearest Γ also stand for the longer waves that the mesh misses, so their shares, and those of the lowest frequencies, depend on the mesh. The four-phonon rates are sampled at random, so the lifetime and share of a mode that is scattered mostly that way can be far off.", "It would be 8% higher without four-phonon scattering, the same with one isotope of each element, and the same by relaxation times, which treat every collision as resisting the flow. Tunnelling between modes gives 96% of it, or 3.0 W/(m K), which is left out of the shares of the heat above. In grains of 100 nm, whose walls scatter every phonon, it is 3.11 W/(m K), or 100% as much. That includes 3.0 W/(m K) of tunnelling, which was calculated again with the walls' scattering added to the modes' widths. Of the heat in those grains, tunnelling aside, half is carried below 44 cm⁻¹ and nine tenths below 91, and the lowest three branches carry 55%. Tunnelling isn't calculated again for the mean values without four-phonon scattering and with one isotope of each element, but is held at 3.0 W/(m K).", "By the fitted force constants, the lowest optical mode at Γ is 36 cm⁻¹, with 59% of its kinetic energy on Na, 19% on N and 14% on B; and the lowest mode of the waves that double the cell, at q = (0, 0, 1/2), is 26 cm⁻¹, moving the atoms mostly along b, with 49% of its kinetic energy on Na, 23% on N and 19% on B. Under 40 cm⁻¹ the fit can be off by tens of cm⁻¹, and can hide a weak instability. A mode can be low because its atoms are heavy, so these shares needn't show which atom is held most loosely.", "At 600 K its phonons are strongly damped. Heat then also shifts their frequencies, which is left out, and can change the value by a third or more. The widths and the four-phonon share may be too high, and the conductivity too low, since the crystal has stiff bonds, with phonons up to 3540 cm⁻¹, and where such bonds swing, as in a molecular ion, this method can overstate four-phonon scattering. Hydrogen's zero-point motion is large, and its effect on the force constants is left out. In our test, r²SCAN gave LiH 1.5 times its measured conductivity, and NaH 3 times a pressed pellet's.", "In its harmonic spectrum, by frozen waves, a mode at Γ or on the zone's boundary is too soft, beside the calculation's noise, to be sure of its frequency or that it's real.", "The remaining notes are on the crystal's structure and ground state.", "Its volume ends 7% smaller than in the measured structure from which it began. The calculation leaves out thermal and zero-point expansion."]}, "run_times": {"this_property": ["Drawing of randomly displaced supercells: 9 s on 4 vCPUs (Intel Xeon).", "r²SCAN+rVV10 single point, 40 runs: from 7 s (192 atoms, 2 k-points) to 36 s (320 atoms, 6 k-points) on 16 vCPUs (AMD EPYC), summing to 10 min.", "r²SCAN DFPT permittivity and Born charges with their ground state (64 atoms, 16 k-points, further k-points of its own for the field's response): 25 s on 16 vCPUs (AMD EPYC).", "phono3py and FourPhonon, phonon Boltzmann transport with three-phonon scattering and randomly sampled four-phonon processes, after a fit of force constants to given forces (64 atoms, 75 three-phonon q-points): 19 min on 16 vCPUs (AMD EPYC).", "Together these used 8.1 vCPU-hours."]}}